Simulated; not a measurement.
{"formula": "Sn5S2Br6", "space_group": "C2/m", "property": "electric field gradients and quadrupole couplings", "method": {"name": "r²SCAN+rVV10", "program": "dft", "known_error": "In our tests on 74 crystals, 83 quadrupole couplings of various elements lay typically 10% from the measured ones, and within 25% four times in five, though small ones can be far off."}, "notes": ["The gradients are for atoms at rest. Vzz is the tensor's principal value of largest size. A coupling is the size of eQVzz/h, for the isotope's tabulated quadrupole moment Q (Stone, IAEA, INDC(NDS)-0833, 2021). A site's number counts its element's sites in the structure's order.", "Spin–orbit coupling is left out, which can move the gradients at and beside Sn. In our tests it moved some heavy elements' by next to nothing, and Bi's in Bi₂Se₃ by over half.", "The remaining notes are on the crystal's structure and ground state.", "The gap in r²SCAN+rVV10 is typically 20 to 30% too narrow, by our tests."], "caution": "Some of these results are doubtful; see the notes after them.", "structure": {"cell": {"a": 13.469, "b": 4.192, "c": 13.818, "beta": 99.18}, "sites": [["Sn", "2a", 0, 0, 0], ["Sn", "4i", 0.1215, 0, 0.464], ["Sn", "4i", 0.2168, 0, 0.771], ["S", "4i", 0.2825, 0, 0.5994], ["Br", "4i", 0.1222, 0, 0.2001], ["Br", "4i", 0.3664, 0, 0.0577], ["Br", "4i", 0.4165, 0, 0.3442]], "relaxed_in": "r²SCAN+rVV10", "starting_structure": "a calculated one, made by putting other elements into a structure from the Materials Project or the Crystallography Open Database and relaxing it with the learned potential PET-OMat"}, "values": {"sites": {"Sn1": {"Vzz_1e21_V_per_m2": 4.1, "asymmetry": 0.21}, "Sn2": {"Vzz_1e21_V_per_m2": -15.6, "asymmetry": 0.46}, "Sn3": {"Vzz_1e21_V_per_m2": -12.4, "asymmetry": 0.12}, "S": {"Vzz_1e21_V_per_m2": -1.94, "asymmetry": 0.95, "isotope": "33S", "quadrupole_coupling_size_MHz": 3.26, "highest_NQR_line_MHz": 1.86}, "Br1": {"Vzz_1e21_V_per_m2": -10.1, "asymmetry": 0.97, "isotope": "79Br", "quadrupole_coupling_size_MHz": 75.3, "highest_NQR_line_MHz": 43.2}, "Br2": {"Vzz_1e21_V_per_m2": -15.3, "asymmetry": 0.12, "Vzz_axis": "at 84° to its shortest bond (to Sn)", "isotope": "79Br", "quadrupole_coupling_size_MHz": 114, "highest_NQR_line_MHz": 57.2}, "Br3": {"Vzz_1e21_V_per_m2": -13.8, "asymmetry": 0.18, "Vzz_axis": "at 84° to its shortest bond (to Sn)", "isotope": "79Br", "quadrupole_coupling_size_MHz": 103, "highest_NQR_line_MHz": 51.7}}}, "ground_state": {"method": "r²SCAN+rVV10", "program": "dft", "energy_above_hull_meV_per_atom": 12, "magnetic_order": "none"}, "notes_on_the_results": {"notes": ["By Löwdin's projections, Br1's p orbital along the axis of Vzz holds 1.85 electrons, and the two across it 1.75 each on average; Br2's p orbital along the axis of Vzz holds 1.91 electrons, and the two across it 1.74 each on average; Br3's p orbital along the axis of Vzz holds 1.89 electrons, and the two across it 1.75 each on average. These counts move charge from anions to cations, so they compare only between sites with like neighbours, and to about 0.03 electron. In our tests an imbalance of under 0.2 electron followed the gradient poorly.", "Where the asymmetry is near 1, Vzz's sign and axis say little."]}, "run_times": {"this_property": ["r²SCAN+rVV10 single point with electric field gradients (13 atoms, 108 k-points): 11 s on 16 vCPUs (Intel Xeon).", "r²SCAN+rVV10 single point (13 atoms, 108 k-points): 15 s on 16 vCPUs (Intel Xeon).", "Together these used 6.9 vCPU-minutes."]}}